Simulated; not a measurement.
{"formula": "Ce2SnAt2", "space_group": "R-3m", "property": "electric field gradients and quadrupole couplings", "method": {"name": "r²SCAN+rVV10", "program": "dft", "known_error": "In our tests on 74 crystals, none a known magnet or with a U, 83 quadrupole couplings lay typically 10% from the measured ones, but small ones can be far off, and in four salts with nearly degenerate d orbitals Fe's Mössbauer splittings were mostly 1.6 to 3 times too large."}, "notes": ["The gradients are for atoms at rest. Vzz is the tensor's principal value of largest size.", "Spin–orbit coupling is left out, which can move the gradients at and beside Ce, Sn and At. In our tests it moved some heavy elements' by next to nothing, and Bi's in Bi₂Se₃ by over half.", "We haven't compared a gradient at At with measurement, so the known error doesn't cover it.", "The gradients are those of the magnetic state, whose order, uneven filling of the orbitals or slight distortion can give a site a gradient or an asymmetry that the structure's symmetry forbids. Where it makes a site's atoms differ, the largest is given.", "The remaining notes are on the crystal's structure and ground state.", "Nearly all the compounds of At from which the hull is built are copies of like elements' compounds, so a missing competing phase is likelier than usual.", "r²SCAN leaves the 4f electron of trivalent Ce at the Fermi level, which can make an insulator a metal. A partly filled 4f shell has several states in r²SCAN, and a calculation can end in one that is up to 0.1 eV per atom above the lowest. Spin–orbit coupling, left out unless a result names it, is strong in At. In our r²SCAN tests it raised four astatides' formation energies by 0.2 eV per At atom, lowered KAtF₄'s by as much, and narrowed the astatides' gaps by up to 0.9 eV.", "Beside the open 4f shell of trivalent Ce, Eu or Yb, the gap in r²SCAN+rVV10 usually opens at the 4f levels, and was 4 to 8 times too narrow in our tests on five oxides.", "With spin–orbit coupling a gap in r²SCAN+rVV10 is usually too narrow, so it needn't be nearer the real one than the gap without.", "r²SCAN+rVV10 can choose the wrong magnetic order, or give one to a crystal that really has none."], "caution": "The crystal's structure or ground state is in some doubt; see the notes after the results.", "structure": {"cell": {"a": 4.593, "c": 33.262}, "sites": [["Ce", "6c", 0, 0, 0.3867], ["Sn", "3a", 0, 0, 0], ["At", "6c", 0, 0, 0.2175]], "relaxed_in": "r²SCAN+rVV10", "starting_structure": "a guess, made by putting other elements into another crystal's structure, with its cell estimated from like compounds, by learned potentials and a fit to DFT's volumes"}, "values": {"sites": {"Ce": {"Vzz_1e21_V_per_m2": null}, "Sn": {"Vzz_1e21_V_per_m2": -0.25, "asymmetry": 0.71}, "At": {"Vzz_1e21_V_per_m2": 0.34, "asymmetry": 0.01, "Vzz_axis": "along c"}}}, "ground_state": {"method": "r²SCAN+rVV10", "program": "dft", "energy_above_hull_meV_per_atom": 0, "magnetic_order": "antiferromagnetic", "kind_of_order_is_decided_in_this_method": false}, "notes_on_the_results": {"notes": ["In 10²¹ V/m², Vzz comes out as −0.11 (asymmetry 0.61) at Ce. That isn't given as a value, since the f shell may be partly filled, and this calculation can't be relied on for which of its orbitals are filled.", "By Löwdin's projections, At's p orbital along the axis of Vzz holds 1.74 electrons, and the two across it 1.75 each on average. These counts move charge from anions to cations, so they compare only between sites with like neighbours, and to about 0.03 electron. In our tests an imbalance of under 0.2 electron followed the gradient poorly.", "The remaining notes are on the crystal's structure and ground state.", "One compound that might be among its lowest competing phases, Ce₁₁Sn₁₀ (structure by analogy, space group I4/mmm, with 42 atoms in its primitive cell), went uncalculated, so the energy above the hull may be too low.", "The magnetic order is undecided, since the states that were compared may fill their orbitals differently."]}, "run_times": {"this_property": ["r²SCAN+rVV10 single point with electric field gradients (10 atoms, 96 k-points, spin-polarised): 1.9 min on 16 vCPUs (Intel Xeon).", "r²SCAN+rVV10 single point (10 atoms, 96 k-points, spin-polarised): 2.5 min on 16 vCPUs (Intel Xeon).", "Together these used 70 vCPU-minutes."]}}